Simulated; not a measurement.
{"material": "amorphous Ge₃₁Sb₁₁Te₅₈", "nominal_atomic_percent": {"Ge": 31.0, "Sb": 11.0, "Te": 58.0}, "how_its_cells_were_made": "A learned potential (a NEP) cooled 6 melts of about 100 atoms (starting temperature 1200 K) at 0.7 to 2.1 K/ps, under 0.3 GPa, and another, PET-MAD, annealed them. VASP, in r²SCAN+rVV10 without spin, then relaxed each glass's atoms and volume at 0 K. The melts were cooled under a load, which was chosen to bring six trial glasses near their measured densities. So fast a quench leaves more disorder than a real glass has, and the composition may really crystallise or unmix.", "cell": "Number 4 of 6. One cell's values scatter about the glass's.", "atoms_in_the_cell": {"Ge": 32, "Sb": 12, "Te": 60}, "structure": {"method": "A learned potential's quench, last relaxed in r²SCAN+rVV10 by our DFT code.", "cubic_cell_side_angstrom": 15.014, "positions_angstrom": {"Ge": [[4.89, 0.2, 0.25], [12.1, 10.75, 4.9], [4.24, 6.12, 11.69], [8.37, 9.98, 13.33], [6.29, 14.8, 4.44], [11.73, 6.58, 9.89], [9.16, 1.79, 14.21], [0.3, 13.45, 11.3], [12.07, 3.98, 6.69], [11.57, 1.56, 1.79], [13.3, 6.02, 3.78], [2.08, 11.39, 14.63], [8.81, 13.35, 1.11], [6.65, 1.6, 13.99], [8.75, 8.42, 9.54], [5.61, 14.96, 8.02], [3.06, 0.04, 13.37], [8.86, 5.83, 5.61], [7.67, 10.14, 6.54], [0.42, 5.54, 7.3], [4.48, 9.26, 8.12], [3.09, 14.22, 5.44], [6.97, 11.95, 12.72], [8.07, 5.51, 11.79], [3.13, 3.04, 9.75], [14.47, 14.03, 0.09], [11.88, 4.32, 13.13], [5.24, 11.53, 6.05], [0.33, 5.56, 10.2], [6.27, 1.8, 11.51], [9.92, 8.8, 11.72], [0.17, 12.94, 7.15]], "Sb": [[9.14, 8.68, 1.81], [5.86, 3.75, 2.62], [0.86, 11.58, 3.51], [5.5, 8.14, 4.17], [11.41, 12.34, 9.21], [13.39, 9.69, 1.0], [13.14, 10.02, 9.24], [1.87, 9.05, 11.53], [14.74, 3.65, 14.93], [1.93, 4.74, 4.07], [13.35, 0.97, 8.84], [9.09, 1.97, 5.46]], "Te": [[9.92, 3.51, 1.04], [3.92, 6.24, 2.63], [3.95, 0.71, 10.91], [6.22, 4.09, 14.69], [0.51, 7.11, 4.95], [0.7, 11.11, 9.59], [10.11, 2.67, 11.98], [10.22, 9.44, 7.34], [3.22, 9.61, 5.68], [6.6, 7.76, 11.2], [7.82, 0.14, 10.09], [5.82, 3.93, 10.07], [4.58, 1.4, 5.71], [2.6, 3.48, 0.2], [4.28, 9.62, 14.72], [14.53, 10.42, 6.03], [12.46, 14.3, 11.03], [0.47, 0.72, 13.19], [10.42, 2.41, 8.01], [9.82, 12.93, 3.62], [7.53, 1.11, 2.6], [12.29, 6.51, 7.24], [4.63, 12.84, 3.66], [6.33, 7.58, 6.91], [11.86, 10.54, 11.8], [12.98, 4.23, 10.59], [0.62, 14.55, 4.84], [14.16, 1.87, 2.01], [3.59, 12.98, 7.74], [7.91, 10.6, 3.48], [1.87, 13.5, 1.28], [12.6, 13.84, 6.97], [14.5, 7.6, 11.7], [7.61, 13.82, 6.49], [7.9, 11.11, 9.22], [2.05, 4.27, 11.95], [5.49, 11.43, 10.61], [7.81, 6.41, 3.17], [10.88, 14.85, 14.92], [11.55, 0.32, 4.09], [11.94, 8.4, 3.45], [10.12, 11.1, 0.01], [1.02, 0.19, 9.14], [13.2, 12.11, 2.64], [7.05, 8.25, 14.81], [5.77, 12.68, 14.93], [13.86, 6.07, 1.12], [14.49, 3.1, 6.41], [3.02, 4.64, 6.63], [6.94, 3.88, 5.95], [3.38, 2.2, 2.61], [10.8, 4.11, 4.4], [14.59, 11.45, 13.71], [2.87, 7.35, 13.91], [8.87, 13.67, 12.16], [2.9, 12.63, 12.35], [2.95, 7.35, 9.44], [10.26, 6.67, 13.29], [9.22, 5.72, 9.31], [0.97, 9.2, 1.89]]}}, "density": {"method": "The volume that VASP's r²SCAN+rVV10 gave after the learned potential's quench.", "known_error": "It was about 4% under the measured density in 32 chalcogenide glasses and films.", "g_per_cm3": 5.61}, "thermal_conductivity": {"method": "Calculated by the harmonic theory of Allen and Feldman, in r²SCAN+rVV10 without spin, by our plane-wave PAW DFT code. That relaxed the cell's atoms again at its volume, to 0.003 eV/Å, and found its force constants by perturbation theory, at 300 eV and Γ. They were interpolated to 4×4×4 wavevectors. The long-ranged forces of the Born charges are left out in this cell, where the filled and empty levels at that k-point, which may be a defect's, lie within 0.5 eV, and the levels there are smeared by 0.05 eV. A mode's diffusivity sums its couplings to the others by the heat flux, and we gave that sum's delta function a Gaussian's standard deviation of 0.28 meV, which is four spacings of the lower half of the modes. The modes have Bose–Einstein statistics, and the structure is frozen at every temperature. Anharmonicity, the long free paths of sound waves, any electrons' heat and a film's interfaces are left out.", "known_error": "It usually reads low, and it failed its check on changes. For about 35 chalcogenide glasses and films at room temperature, it gave a median of about 0.75 of the measured value, and 0.6 to 1.15 for eight in ten. Most bulk selenides read about 0.7, as did Ge₂Sb₂Te₅, the best-measured film, while one laboratory's films and two Te-rich glasses mostly read high. It followed the changes among bulk Ge–Ga–Se glasses, but among like tellurides it did worse than assuming none. Other temperatures are unchecked, and many such glasses soften or crystallise below 600 K.", "cautions": ["Some of these results are doubtful; see the notes after them."], "at_300_k_w_per_m_k": 0.153, "along_x_y_and_z_at_300_k_w_per_m_k": [0.159, 0.152, 0.148], "by_temperature_w_per_m_k": {"100 K": 0.143, "150 K": 0.149, "200 K": 0.151, "250 K": 0.152, "300 K": 0.153, "400 K": 0.154, "500 K": 0.154, "600 K": 0.154}, "notes_on_the_results": {"cautions": ["In this cell, some interpolated modes away from Γ are imaginary, and are left out."]}}, "notes_on_the_results": {"remarks": ["4 of the 6 melts showed Bragg peaks at first, and ended amorphous only when cooled again, faster."]}, "run_times": ["r²SCAN+rVV10 relaxation, perturbation theory and Allen–Feldman sums in our DFT code (104 atoms): 3,351 s on 16 vCPUs (AMD EPYC)."]}